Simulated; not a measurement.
{"formula": "C12H24Al2F12N24Zn3", "space_group": "R-3", "property": "relaxed structure and formation energy", "method": {"name": "r²SCAN+rVV10", "program": "dft", "known_error": "On molecular and organic crystals with hydrogen in our tests, none with a Hubbard U, it put 14 formation energies 0.1 eV per atom below their measured enthalpies, and made volumes 5% too small, on average. Its competing phases and elements may have used any of our builds. Put on one zero, their energies agreed within 0.13 meV per atom in nine of ten, but about one magnetic run in fifty ended in another state."}, "notes": ["The hull is built from a list of measured and predicted phases of these elements, in the same method. Most of those were relaxed by a learned potential and then loosely by DFT, which in a few left the potential's cell as it was.", "The formation energy leaves out zero-point energy, which matters with so much hydrogen, and in our tests those of compounds rich in N–H bonds lay 0.06 to 0.19 eV per atom below their measured enthalpies.", "The cohesive energy is relative to free atoms, and not to free molecules.", "An organic compound can lie far above the hull and still keep, since its bonds change only over high barriers.", "The groups are judged by their atoms' distances, and leave out bonds to metals.", "A label such as Zn1 counts that element's sites, in the structure's order.", "Our list of phases has no other structure of this formula, so none was compared.", "In a crystal of molecules, the gap in r²SCAN+rVV10 was typically 35 to 45% narrower than by G₀W₀ in our tests."], "values": {"formation_energy_eV_per_atom": -0.809, "energy_above_hull_meV_per_atom": 97, "cohesive_energy_eV_per_atom": 4.53, "band_gap_eV": 4.57, "gap_is_direct": false, "least_direct_gap_eV": 4.59, "density_g_per_cm3": 2.1, "volume_Å3_per_atom": 10.07, "magnetic_order": "none", "covalent_groups_of_non_metals_per_formula_unit": {"C2H4N4": 6}, "dimensions_of_bonding": 0, "is_polar": false, "nearest_neighbours_Å": {"N–H": 1.01, "C–H": 1.08, "C–N": 1.3, "H–F": 1.63, "Al–F": 1.78, "Zn–N": 2.01}, "neighbours": {"Zn1": "6 N at 2.17 Å [ZnN₆ octahedron]", "Zn2": "3 N at 2.01 Å and 3 F at 2.17 Å [ZnN₃F₃ octahedron, angles 70 to 99°]", "Al": "6 F (3 at 1.78 and 3 at 1.84 Å) [AlF₆ octahedron, angles 85 to 94°]", "C1": "1 H at 1.08 Å and 2 N at 1.30 and 1.36 Å (N–C–N 110°)", "C2": "3 N (1 at 1.33, 1 at 1.35 and 1 at 1.36 Å)", "N1": "1 H at 1.04 Å and 2 C at 1.36 Å (C–N–C 106°)", "N2": "2 H at 1.01 and 1.02 Å (119° apart) and 1 C at 1.35 Å", "N3 and N4": "1 C at 1.30 to 1.33 Å, 1 N at 1.38 Å (C–N–N 107 to 108°) and 1 Zn at 2.01 to 2.17 Å", "H1": "1 C at 1.08 Å", "H2": "1 N at 1.01 Å, facing 1 F at 2.00 Å (N–H···F 143°)", "H3": "1 N at 1.02 Å, facing 1 F at 1.80 Å (N–H···F 149°)", "H4": "1 N at 1.04 Å, facing 1 F at 1.63 Å (N–H···F 163°)", "F1": "1 Al at 1.84 Å and 1 Zn at 2.17 Å (Al–F–Zn 88°)", "F2": "1 H at 1.63 Å (bonded to another atom) and 1 Al at 1.78 Å"}, "shortest_distances_of_other_pairs_Å": {"Zn–Al": 2.79, "Zn–Zn": 3.58}, "lowest_mixture_of_other_formulas": [{"formula": "NH4Al(NH3)F4", "space_group": "P-1", "share_of_atoms": 0.364, "formation_energy_eV_per_atom": -1.681, "structure_is_by_analogy": true}, {"formula": "N2", "space_group": "P4_2/mnm", "share_of_atoms": 0.191, "formation_energy_eV_per_atom": -0.047, "structure_is_from": "the Materials Project"}, {"formula": "Zn(NH2)F", "space_group": "P2_12_12_1", "share_of_atoms": 0.173, "formation_energy_eV_per_atom": -1.079, "structure_is_from": "our own calculations"}, {"formula": "C", "share_of_atoms": 0.143}, {"formula": "C3H6N6", "space_group": "P2_1/c", "share_of_atoms": 0.065, "formation_energy_eV_per_atom": -0.23}, {"formula": "(NH4)2ZnF4", "space_group": "P2_1/c", "share_of_atoms": 0.065, "formation_energy_eV_per_atom": -1.304, "structure_is_by_analogy": true}], "energy_above_that_mixture_meV_per_atom": 97}, "structure": {"cell": {"a": 12.471, "c": 17.267}, "sites": [["Zn", "3a", 0, 0, 0], ["Zn", "6c", 0, 0, 0.2071], ["Al", "6c", 0, 0, 0.3685], ["C", "18f", 0.0527, 0.5053, 0.7189], ["C", "18f", 0.0622, 0.4765, 0.8421], ["N", "18f", 0.0177, 0.5539, 0.2184], ["N", "18f", 0.0306, 0.4324, 0.9146], ["N", "18f", 0.042, 0.1572, 0.1501], ["N", "18f", 0.0662, 0.164, 0.0717], ["H", "18f", 0.0152, 0.4991, 0.6618], ["H", "18f", 0.0399, 0.2325, 0.2866], ["H", "18f", 0.0558, 0.5876, 0.0688], ["H", "18f", 0.0522, 0.8315, 0.552], ["F", "18f", 0.0516, 0.1315, 0.6986], ["F", "18f", 0.0557, 0.138, 0.4237]], "relaxed_in": "r²SCAN+rVV10", "before_relaxation": {"source": "a measured one from the Crystallography Open Database", "space_group": "R-3", "cell": {"a": 12.576, "c": 17.646}, "sites": [["Zn", "3a", 0, 0, 0], ["Zn", "6c", 0, 0, 0.2055], ["Al", "6c", 0, 0, 0.3646], ["C", "18f", 0.0546, 0.5039, 0.7186], ["C", "18f", 0.0625, 0.4807, 0.8389], ["N", "18f", 0.0151, 0.552, 0.2201], ["N", "18f", 0.0306, 0.4403, 0.9107], ["N", "18f", 0.0458, 0.1575, 0.1483], ["N", "18f", 0.0656, 0.1638, 0.0702], ["H", "18f", 0.0241, 0.497, 0.6698], ["H", "18f", 0.0435, 0.2472, 0.2785], ["H", "18f", 0.0453, 0.6079, 0.0779], ["H", "18f", 0.0693, 0.8267, 0.5544], ["F", "18f", 0.0479, 0.129, 0.7017], ["F", "18f", 0.0502, 0.1356, 0.4186]]}}, "measured": ["Measured at an unlisted temperature: a = 12.576 Å and c = 17.646 Å (Martineau et al., Dalton Transactions, 2012; COD 7018956). The relaxed volume is 3.8% smaller. In the measured cell, the relaxed fractional coordinates put every atom but H within 0.13 Å of its measured place, and every H within 0.38 Å. A measured place of H is often rough, above all where it was found with X-rays, which hardly see H and put it too near the atom that it is bonded to."], "notes_on_the_results": {"notes": ["DFT reaches this structure both by itself and after a learned potential has taken the relaxation's first steps. No distortion of lower symmetry was looked for, except any that an order of spins or orbitals brings, so the crystal may be unstable against one.", "Through its 6 N, Zn1 shares no corner. Through its 3 N and 3 F, Zn2 shares a face with 1 Al. Through its 6 F, Al shares a face with 1 Zn. That count leaves out C.", "The strongest bonds, judged by their lengths, form separate Zn₃Al₂C₁₂N₂₄H₂₄F₁₂ groups, and the shortest contact between those is H–F at 1.63 Å. Between atoms other than H it is N–F at 2.64 Å.", "The formation energy is relative to hcp Zn, fcc Al, graphite, N₂ molecules, H₂ molecules and F₂ molecules.", "No moments survive from a start with parallel spins.", "The band gap is indirect, from a point near k = (0.04, −0.03, 0.81) to the zone-boundary point k = (0, 0.5, 1). At their nearest, the two edges' k-points lie 0.28 Å⁻¹ apart. The least direct gap lies at the zone-boundary point k = (0, 0.5, 1). Here k is in the reciprocal axes of the conventional cell."]}, "run_times": {"relaxation_and_ground_state": ["The learned potential PET-MAD, first guess at the structure, which DFT may not use (77 atoms): 41 s on 4 vCPUs (AMD EPYC).", "r²SCAN+rVV10 single point, 2 runs (77 atoms, 3×3×3 k-mesh, spin-polarised): 13 to 22 s each on 16 vCPUs.", "r²SCAN+rVV10 relaxation, 4 runs (77 atoms): from 14 s (54 k-points, 2 steps) to 58 s (3×3×3 k-mesh, 11 steps) on 16 vCPUs, summing to 1.9 min.", "r²SCAN+rVV10 single point with band energies, 3 runs (77 atoms, 3×3×3 k-mesh): from 31 s (bands at 48 k-points) to 46 s (bands at 41 k-points) on 16 vCPUs (Intel Xeon), summing to 1.9 min.", "Together these used 72 vCPU-minutes."]}}